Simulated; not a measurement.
{"property": "hyperfine couplings of a paramagnetic defect, as ESR and ENDOR would see them", "host": "wurtzite GaN", "formula": "GaN", "defect": "Fe on a site of Ga next to an interstitial Be", "symbol": "Fe_Ga–Be_i", "charge": 2, "spin_S": "5/2", "method": "Every coupling is calculated by DFT, and not measured, in the plane-wave PAW program VASP 6.6.1 (a patched build), with the tensors as in Szász, Hornos, Marsman and Gali (Phys. Rev. B 88, 075202). Each is under its method's name: the screened hybrid HSE06; DD-PBE0, an unscreened hybrid with a share of 1/ε∞ = 0.184 of exact exchange (with ε∞ from r²SCAN in our DFT code); the meta-GGA r²SCAN; or the GGA PBEsol. With less exact exchange a trapped carrier tends to spread further. The cell has 156 sites, on r²SCAN's lattice from our DFT code, with the Γ point alone, a cutoff of 405 eV and the PAW files Be_sv, Fe_pv, Ga_d_GW and N. The starting structure and the spin came from an earlier search over sites, shapes and spins, in r²SCAN and HSE06 in our DFT code. HSE06 relaxed it at that spin, aiming at forces under 0.05 eV/Å. Each method was then made self-consistent at that one structure and spin, from HSE06's orbitals. To show the one k-point's error, which is probably smaller in the hybrids, PBEsol was also run on a 2×2×2 Monkhorst–Pack mesh. The contact term includes VASP's perturbative term for the core's polarisation at Fe and N, which VASP finds with a GGA's potential in every method. It leaves out the frozen core's polarisation at Ga. No zero-field splitting is given, since this method can't give one for spins on heavier atoms or on separate anions. The calculation is scalar-relativistic, with no spin–orbit coupling, and so has no g shift and no orbital term. It has no vibrations either. Nuclear spins, moments and abundances are from EasySpin's table, after Stone (IAEA INDC(NDS)-0658 and 0650).", "lab_check": "For transition-metal guests' own nuclei, the method missed its check against 28 measured couplings: HSE06's median error in a coupling's size was 39%, with 8 within 30%. DD-PBE0's was 39%, r²SCAN's 51% and PBEsol's 48%. Even the 16 d³ and d⁵ ions of V to Fe, which have little orbital moment, were all too small in size in HSE06, by 30 to 57%. The 5 d⁷ and d⁸ ions of Co, Ni and Cu, whose orbital term is left out, were all too large, by 15 to 216%. For nuclei other than transition-metal guests' own, the method passed its check against 73 measured couplings of 45 centres: HSE06's median error in a coupling's size was 7%, with 65 within 30%. DD-PBE0's was 7%, r²SCAN's 10% and PBEsol's 19%. HSE06's median error in 16 measured quadrupole couplings' sizes was 8%, and 58 of 71 centres had the point group of their source's model. Signs weren't checked, and many of the measured values were read from abstracts or from others' tables. Another 8 measured centres have no finished calculation.", "known_error": "In tests in HSE06 on a few centres, the largest coupling of the atom with the most spin changed by up to 7% in a cell twice as large (5 centres, in SiC, AlN, Si₃N₄ and HfO₂), by up to 3% with a higher cutoff and finer grids (9 centres), and by under 1% when relaxed further (10). In the first two of those tests, weaker couplings changed by up to 11% and 6%. All of those were at the Γ point. For five more centres in smaller cells of InGaZnO₄, In₂O₃ and ZnO, three of them at a mean-value point, the higher cutoff and finer grids changed none by over 4%. In narrower gaps the spin reaches further, and the errors are larger: for Se⁺ in Si, in PBEsol, 512 sites on a mesh changed the nearest Si's coupling by about 20%, and a weaker one by over a factor of two. Each PAW file was tested on a few small radicals or free ions, against all-electron X2C in PySCF in the same functional, with the coupling's operator by our own code. Each isotope below has VASP's error in a for the worst test with s-like spin, and for the worst with pure p or d spin, whose a comes from polarisation alone, where there was such a test. Those errors are percentages of the all-electron HSE06 value, and a positive one lies on the side away from zero. With p or d spin, much of r²SCAN's and PBEsol's difference from HSE06 in a is this error in the core's treatment, so b and the atoms' spins compare the functionals more fairly. The field gradients weren't tested in that way. Quadrupole couplings of B, Zn, Ga, Ge and In may be somewhat off. Searching 61 defects again, with three times the random moves, found a lower state at 7 of their 183 stable charges (4%).", "definitions": "Couplings are for H = S·A·I, with the state's whole spin S, and include the sign of the isotope's magnetic moment. The isotropic part a is the contact term. The axial part b is half of the dipolar principal value of largest size, so an axial tensor has a + 2b along its axis and a − b across it. At g = 2, 28.0 MHz splits a line by 1 mT. Vzz is the electric field gradient's principal value of largest size, and η is |Vxx − Vyy|/|Vzz|. In the methods other than HSE06, b and Vzz are from the principal values whose axes lie nearest to HSE06's. An atom's spin is the net spin, in electrons, of all the space that is nearer to it than to any other atom, so a vacancy's is shared among its neighbours. The parts by angular momentum are those within its PAW sphere, which misses much of a diffuse orbital and can take in some of a neighbour's. Places are in Å from the defect's middle. They and the axes are in the Cartesian frame of the primitive cell below. A small v is a vacancy.", "notes": ["Spin lies in the d shell of Fe. Except in high-spin d⁵ and octahedral d³, the missing orbital term can change its couplings by up to a factor of three, or even their sign.", "The quadrupole coupling of Be may be somewhat too large, through its PAW file.", "In r²SCAN the a of Be is a little rough. "], "structure_in_HSE06": {"in_words": "One Fe lies on a 4-fold site of Ga, with 4 N at 1.95 to 2.10 Å. One Be lies between the sites, with 3 N at 1.66 to 1.67 Å and 6 Ga at 2.26 to 2.61 Å. Those two atoms are 3.75 Å apart.", "atoms_as_element_x_y_z_spin": ["Fe -1.58 -0.91 0.43 4.14", "Be 1.58 0.91 -0.43 0.02", "N 0.16 0.09 -0.21 0.09", "N 3.01 0.07 -0.20 0.01", "N 1.57 2.57 -0.20 0.01", "N -1.60 -2.76 -0.18 0.18", "N -3.20 0.00 -0.19 0.18", "N -1.61 -0.93 2.39 0.18", "Ga 3.32 1.92 0.59 0.00", "Ga 1.57 -1.12 0.58 0.00", "Ga -0.19 1.92 0.58 0.00", "Ga 3.18 -0.03 -2.23 0.00", "Ga 1.56 2.77 -2.24 0.00", "Ga -0.05 -0.03 -2.24 0.00"]}, "spin_on_all_atoms_by_element": {"HSE06": {"Be": 0.02, "Fe": 4.14, "Ga": 0.1, "N": 0.74}, "DD-PBE0": {"Be": 0.02, "Fe": 4.08, "Ga": 0.11, "N": 0.8}, "r²SCAN": {"Be": 0.02, "Fe": 4.0, "Ga": 0.12, "N": 0.86}, "PBEsol": {"Be": 0.02, "Fe": 3.83, "Ga": 0.17, "N": 0.98}, "PBEsol on the mesh": {"Be": 0.02, "Fe": 3.83, "Ga": 0.17, "N": 0.97}}, "isotopes": {"⁵⁷Fe": {"I": "1/2", "γ/2π_MHz/T": 1.379, "natural_abundance_percent": 2.119, "tests_on_radicals": {"with pure d spin": {"all_electron_a_in_HSE06_MHz": -40.0, "VASP's_error_percent": {"HSE06": -3, "r²SCAN": 23, "PBEsol": 2}}}}, "⁹Be": {"I": "3/2", "γ/2π_MHz/T": -5.983, "Q_barn": 0.0529, "natural_abundance_percent": 100.0, "tests_on_radicals": {"with s-like spin": {"all_electron_a_in_HSE06_MHz": -180, "VASP's_error_percent": {"HSE06": 0, "r²SCAN": -8, "PBEsol": 1}}, "VASP's_error_in_b_in_HSE06_percent": -4}}, "⁶⁹Ga": {"I": "3/2", "γ/2π_MHz/T": 10.248, "Q_barn": 0.171, "natural_abundance_percent": 60.108, "tests_on_radicals": {"with s-like spin": {"all_electron_a_in_HSE06_MHz": 1783, "VASP's_error_percent": {"HSE06": -1, "r²SCAN": -3, "PBEsol": 0}}, "with pure p spin": {"all_electron_a_in_HSE06_MHz": -310, "VASP's_error_percent": {"HSE06": 22, "r²SCAN": 31, "PBEsol": 5}}, "VASP's_error_in_b_in_HSE06_percent": -2}}, "¹⁴N": {"I": "1", "γ/2π_MHz/T": 3.078, "Q_barn": 0.02044, "natural_abundance_percent": 99.632, "tests_on_radicals": {"with s-like spin": {"all_electron_a_in_HSE06_MHz": 127, "VASP's_error_percent": {"HSE06": 2, "r²SCAN": 13, "PBEsol": 5}}, "with pure p spin": {"all_electron_a_in_HSE06_MHz": 26.2, "VASP's_error_percent": {"HSE06": 6, "r²SCAN": 67, "PBEsol": 22}}, "VASP's_error_in_b_in_HSE06_percent": 3}}}, "about_the_shells": "No symmetry was imposed on the runs. The approximate point group has those of the crystal's operations that keep the nearby atoms within 0.07 Å (0.2 Å in a flexible network, if its bonds match), and the main spins and their couplings within 15%, in HSE06 or on a mesh if one was run. Spins and tensors are averaged over it, since the supercell and its k-point often have less symmetry than the defect. Where they split like nuclei by more than that, the group found is too low. A shell is the nuclei of one element that lie about as far from the defect's middle and whose principal values match within about 5% of the largest, by symmetry or by chance. Its values are their mean, and its place, neighbours and axis are those of one of them. Only the defect's own atoms, those with the most spin and the most strongly coupled are given, and none that lies nearly as close to the defect's image in the next cell. The values are for one frozen structure, whose spin can be gathered on fewer atoms than ESR finds. A real centre that hops or tunnels between like distortions shows their average, and one on another of the host's sites may differ.", "approximate_point_group": "Cs", "shells": [{"nucleus": "⁵⁷Fe", "count": 1, "role": "the defect's own and the one with the most spin in HSE06", "place_Å": "-1.58 -0.91 0.43", "neighbours": "4 N at 1.95 to 2.10 Å", "spin_on_each_atom": {"HSE06": 4.144, "DD-PBE0": 4.076, "r²SCAN": 4.001, "PBEsol": 3.834, "PBEsol on the mesh": 3.835}, "spin_in_its_sphere_in_HSE06": {"s": 0.019, "p": 0.084, "d": 3.946}, "isotropic_a_MHz": {"HSE06": -14.8, "DD-PBE0": -13.9, "r²SCAN": -10.3, "PBEsol": -10.5, "PBEsol on the mesh": -10.5}, "core's_part_of_a_in_HSE06_MHz": -27.5, "axial_b_MHz": {"HSE06": -0.16, "DD-PBE0": -0.15, "r²SCAN": -0.2, "PBEsol": -0.15, "PBEsol on the mesh": -0.16}, "principal_values_in_HSE06_MHz": [-15.1, -14.7, -14.6], "axis_of_b_in_HSE06": "0.85 0.49 -0.21"}, {"nucleus": "⁹Be", "count": 1, "role": "the defect's own", "place_Å": "1.58 0.91 -0.43", "from_the_nearest_atom_with_the_most_spin_Å": 3.75, "neighbours": "3 N at 1.66 to 1.67 Å and 6 Ga at 2.26 to 2.61 Å", "spin_on_each_atom": {"HSE06": 0.016, "DD-PBE0": 0.017, "r²SCAN": 0.018, "PBEsol": 0.021, "PBEsol on the mesh": 0.021}, "spin_in_its_sphere_in_HSE06": {"s": 0.004, "p": 0.007}, "isotropic_a_MHz": {"HSE06": -1.1, "DD-PBE0": -1.17, "r²SCAN": -1.21, "PBEsol": -1.3, "PBEsol on the mesh": -1.36}, "axial_b_MHz": {"HSE06": -0.27, "DD-PBE0": -0.27, "r²SCAN": -0.27, "PBEsol": -0.27, "PBEsol on the mesh": -0.27}, "principal_values_in_HSE06_MHz": [-1.63, -0.85, -0.82], "axis_of_b_in_HSE06": "0.86 0.49 -0.16", "quadrupole_coupling_eQVzz/h_MHz": {"HSE06": 1.81, "DD-PBE0": 1.78, "r²SCAN": 1.74, "PBEsol": 1.68, "PBEsol on the mesh": 1.68}, "η_in_HSE06": 0.08}, {"nucleus": "⁶⁹Ga", "count": 1, "place_Å": "-0.04 -0.02 3.09", "from_the_nearest_atom_with_the_most_spin_Å": 3.2, "neighbours": "4 N at 1.93 to 1.95 Å", "spin_on_each_atom": {"HSE06": 0.011, "DD-PBE0": 0.012, "r²SCAN": 0.013, "PBEsol": 0.017, "PBEsol on the mesh": 0.017}, "spin_in_its_sphere_in_HSE06": {"s": 0.002, "p": 0.007, "d": 0.004}, "isotropic_a_MHz": {"HSE06": 6.59, "DD-PBE0": 7.29, "r²SCAN": 7.77, "PBEsol": 10.5, "PBEsol on the mesh": 10.7}, "axial_b_MHz": {"HSE06": 1.22, "DD-PBE0": 1.31, "r²SCAN": 1.36, "PBEsol": 1.61, "PBEsol on the mesh": 1.61}, "principal_values_in_HSE06_MHz": [9.04, 5.73, 5.0], "axis_of_b_in_HSE06": "0.79 0.46 0.40", "quadrupole_coupling_eQVzz/h_MHz": {"HSE06": -6.01, "DD-PBE0": -5.87, "r²SCAN": -5.56, "PBEsol": -5.35, "PBEsol on the mesh": -5.22}, "η_in_HSE06": 0.06}, {"nucleus": "⁶⁹Ga", "count": 2, "place_Å": "-3.26 1.83 0.46", "from_the_nearest_atom_with_the_most_spin_Å": 3.21, "neighbours": "4 N at 1.93 to 1.95 Å", "spin_on_each_atom": {"HSE06": 0.01, "DD-PBE0": 0.011, "r²SCAN": 0.012, "PBEsol": 0.016, "PBEsol on the mesh": 0.016}, "spin_in_its_sphere_in_HSE06": {"s": 0.002, "p": 0.005, "d": 0.004}, "isotropic_a_MHz": {"HSE06": 6.7, "DD-PBE0": 7.41, "r²SCAN": 7.62, "PBEsol": 10.6, "PBEsol on the mesh": 11.6}, "axial_b_MHz": {"HSE06": 1.12, "DD-PBE0": 1.19, "r²SCAN": 1.2, "PBEsol": 1.42, "PBEsol on the mesh": 1.4}, "principal_values_in_HSE06_MHz": [8.94, 5.98, 5.18], "axis_of_b_in_HSE06": "-0.11 0.95 0.30", "quadrupole_coupling_eQVzz/h_MHz": {"HSE06": -6.76, "DD-PBE0": -6.7, "r²SCAN": -6.51, "PBEsol": -6.41, "PBEsol on the mesh": -6.37}, "η_in_HSE06": 0.64}, {"nucleus": "⁶⁹Ga", "count": 2, "place_Å": "-1.63 -2.79 -2.14", "from_the_nearest_atom_with_the_most_spin_Å": 3.19, "neighbours": "4 N at 1.94 to 1.96 Å", "spin_on_each_atom": {"HSE06": 0.009, "DD-PBE0": 0.01, "r²SCAN": 0.011, "PBEsol": 0.014, "PBEsol on the mesh": 0.014}, "spin_in_its_sphere_in_HSE06": {"s": 0.002, "p": 0.005, "d": 0.004}, "isotropic_a_MHz": {"HSE06": 6.38, "DD-PBE0": 7.0, "r²SCAN": 7.36, "PBEsol": 10.1, "PBEsol on the mesh": 10.4}, "axial_b_MHz": {"HSE06": 1.11, "DD-PBE0": 1.18, "r²SCAN": 1.19, "PBEsol": 1.41, "PBEsol on the mesh": 1.41}, "principal_values_in_HSE06_MHz": [8.61, 5.62, 4.92], "axis_of_b_in_HSE06": "0.01 0.12 0.99", "quadrupole_coupling_eQVzz/h_MHz": {"HSE06": 5.61, "DD-PBE0": 5.65, "r²SCAN": 5.58, "PBEsol": 5.63, "PBEsol on the mesh": 5.76}, "η_in_HSE06": 0.71}, {"nucleus": "¹⁴N", "count": 1, "place_Å": "-1.61 -0.93 2.39", "from_the_nearest_atom_with_the_most_spin_Å": 1.96, "neighbours": "3 Ga at 1.94 to 1.96 Å and 1 Fe at 1.96 Å", "spin_on_each_atom": {"HSE06": 0.179, "DD-PBE0": 0.189, "r²SCAN": 0.202, "PBEsol": 0.218, "PBEsol on the mesh": 0.217}, "spin_in_its_sphere_in_HSE06": {"s": 0.01, "p": 0.111}, "isotropic_a_MHz": {"HSE06": 5.29, "DD-PBE0": 5.16, "r²SCAN": 6.64, "PBEsol": 4.62, "PBEsol on the mesh": 4.7}, "core's_part_of_a_in_HSE06_MHz": -1.68, "axial_b_MHz": {"HSE06": 0.98, "DD-PBE0": 0.99, "r²SCAN": 1.0, "PBEsol": 0.89, "PBEsol on the mesh": 0.9}, "principal_values_in_HSE06_MHz": [7.26, 4.31, 4.3], "axis_of_b_in_HSE06": "0.05 0.03 1.00", "quadrupole_coupling_eQVzz/h_MHz": {"HSE06": -0.54, "DD-PBE0": -0.53, "r²SCAN": -0.54, "PBEsol": -0.58, "PBEsol on the mesh": -0.58}, "η_in_HSE06": 0.31}, {"nucleus": "⁶⁹Ga", "count": 2, "place_Å": "-3.21 -3.69 0.45", "from_the_nearest_atom_with_the_most_spin_Å": 3.22, "neighbours": "4 N at 1.94 to 1.96 Å", "spin_on_each_atom": {"HSE06": 0.009, "DD-PBE0": 0.01, "r²SCAN": 0.01, "PBEsol": 0.014, "PBEsol on the mesh": 0.014}, "spin_in_its_sphere_in_HSE06": {"s": 0.002, "p": 0.005, "d": 0.004}, "isotropic_a_MHz": {"HSE06": 5.02, "DD-PBE0": 5.6, "r²SCAN": 5.75, "PBEsol": 8.26, "PBEsol on the mesh": 8.52}, "axial_b_MHz": {"HSE06": 1.04, "DD-PBE0": 1.12, "r²SCAN": 1.14, "PBEsol": 1.38, "PBEsol on the mesh": 1.37}, "principal_values_in_HSE06_MHz": [7.1, 4.33, 3.63], "axis_of_b_in_HSE06": "0.77 0.58 -0.27", "quadrupole_coupling_eQVzz/h_MHz": {"HSE06": 5.17, "DD-PBE0": 5.27, "r²SCAN": 5.21, "PBEsol": 5.59, "PBEsol on the mesh": 5.53}, "η_in_HSE06": 0.55}, {"nucleus": "¹⁴N", "count": 2, "place_Å": "-1.60 -2.76 -0.18", "from_the_nearest_atom_with_the_most_spin_Å": 1.95, "neighbours": "1 Fe at 1.95 Å and 3 Ga at 1.95 to 1.96 Å", "spin_on_each_atom": {"HSE06": 0.182, "DD-PBE0": 0.192, "r²SCAN": 0.204, "PBEsol": 0.219, "PBEsol on the mesh": 0.218}, "spin_in_its_sphere_in_HSE06": {"s": 0.01, "p": 0.114}, "isotropic_a_MHz": {"HSE06": 4.89, "DD-PBE0": 4.73, "r²SCAN": 6.17, "PBEsol": 4.1, "PBEsol on the mesh": 4.19}, "core's_part_of_a_in_HSE06_MHz": -1.73, "axial_b_MHz": {"HSE06": 1.05, "DD-PBE0": 1.06, "r²SCAN": 1.08, "PBEsol": 0.98, "PBEsol on the mesh": 0.98}, "principal_values_in_HSE06_MHz": [6.99, 3.95, 3.74], "axis_of_b_in_HSE06": "-0.06 0.93 0.35", "quadrupole_coupling_eQVzz/h_MHz": {"HSE06": -0.57, "DD-PBE0": -0.56, "r²SCAN": -0.57, "PBEsol": -0.58, "PBEsol on the mesh": -0.59}, "η_in_HSE06": 0.03}], "agreement_between_methods": {"about": "Each is against HSE06. The overlap is 1 − Σ|s − s′|/Σ(|s| + |s′|) over all atoms, and is 1 where their spins are the same. The counts and the mean are over the shells above that have a principal value of 5 MHz or more in HSE06, and the mean is of the changes' sizes, in the principal value whose axis lies nearest to that of HSE06's largest.", "DD-PBE0": {"overlap_of_the_atoms'_spins": 0.99, "shells_with_the_same_sign_of_a": "7 of 7", "same_strongest_shell": true, "mean_change_in_the_largest_principal_value_percent": 7}, "r²SCAN": {"overlap_of_the_atoms'_spins": 0.97, "shells_with_the_same_sign_of_a": "7 of 7", "same_strongest_shell": true, "mean_change_in_the_largest_principal_value_percent": 18}, "PBEsol": {"overlap_of_the_atoms'_spins": 0.94, "shells_with_the_same_sign_of_a": "7 of 7", "same_strongest_shell": false, "mean_change_in_the_largest_principal_value_percent": 37}}, "host_crystal": {"space_group": "P6_3mc", "primitive_cell_Å": ["3.1839 0.0000 0.0000", "-1.5920 2.7574 0.0000", "0.0000 0.0000 5.1846"], "supercell_matrix": [[3, -1, 1], [-2, -3, 2], [1, -2, -2]], "nearest_image_Å": 12.6}, "run_times": ["a rough start in PBEsol or PBEsol+U, an HSE06 relaxation, and the couplings in HSE06 and then in the three other methods, and in PBEsol on a mesh, in VASP (157 atoms): 16,471 s on 32 vCPUs (AMD EPYC)."]}